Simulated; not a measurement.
{"formula": "VMnGaC", "space_group": "P-3m1", "property": "relaxed structure and formation energy", "method": {"name": "r²SCAN", "program": "dft", "known_error": "On magnetic metals in our tests, it missed measured formation enthalpies by 0.08 eV per atom and volumes by 2% on average. Its competing phases and elements may have used any of our builds. Put on one zero, their energies agreed within 0.13 meV per atom in nine of ten, but about one magnetic run in fifty ended in another state."}, "notes": ["A learned potential took the relaxation's first steps, and DFT finished it. No distortion of lower symmetry was looked for, except any that an order of spins or orbitals brings, so the crystal may be unstable against one.", "The hull is built from a list of measured and predicted phases of these elements, in the same method. Most of those were relaxed by a learned potential and then loosely by DFT, which in a few left the potential's cell as it was.", "In our tests the cohesive energies of 22 transition metals missed by 0.4 eV per atom on average, and a compound carries its elements' errors in proportion.", "The states at the Fermi level are averaged over about 0.1 eV.", "A label such as C1 counts that element's sites, in the structure's order.", "Our list of phases has no other structure of this formula, so none was compared.", "r²SCAN can give a metal moments that are too large, or that the real one lacks, and can choose the wrong order."], "caution": "Some of these results are doubtful; see the notes after them.", "structure": {"cell": {"a": 2.902, "c": 12.661}, "sites": [["V", "2d", "1/3", "2/3", 0.0874], ["Mn", "2d", "1/3", "2/3", 0.4162], ["Ga", "2d", "1/3", "2/3", 0.7475], ["C", "1a", 0, 0, 0], ["C", "1b", 0, 0, 0.5]], "relaxed_in": "r²SCAN", "before_relaxation": {"source": "a calculated one, made by putting other elements into a structure from the Materials Project or the Crystallography Open Database and relaxing it with the learned potential PET-OMat", "space_group": "P-3m1", "cell": {"a": 2.923, "c": 12.528}, "sites": [["V", "2d", "1/3", "2/3", 0.0887], ["Mn", "2d", "1/3", "2/3", 0.4181], ["Ga", "2d", "1/3", "2/3", 0.7434], ["C", "1a", 0, 0, 0], ["C", "1b", 0, 0, 0.5]]}}, "values": {"formation_energy_eV_per_atom": -0.384, "energy_above_hull_meV_per_atom": 37, "cohesive_energy_eV_per_atom": 4.97, "band_gap_eV": 0.0, "states_at_fermi_level_per_eV_per_atom": 0.46, "unenhanced_sommerfeld_coefficient_mJ_per_K2_per_mol_of_atoms": 1.07, "density_g_per_cm3": 6.75, "volume_Å3_per_atom": 11.55, "magnetic_order": "ferromagnetic", "kind_of_order_is_decided_in_this_method": false, "net_moment_μB_per_formula_unit": 2.43, "dimensions_of_bonding": 3, "is_polar": false, "nearest_neighbours_Å": {"Mn–C": 1.98, "V–C": 2.01, "Mn–Ga": 2.67}, "neighbours": {"V": "3 C at 2.01 Å, 3 Ga at 2.68 Å and 9 V (3 at 2.78 and 6 at 2.90 Å)", "Mn": "3 C at 1.98 Å, 3 Ga at 2.67 Å and 9 Mn (3 at 2.70 and 6 at 2.90 Å)", "Ga": "3 Mn at 2.67 Å, 3 V at 2.68 Å and 6 Ga at 2.90 Å [anticuboctahedron]", "C1": "6 V at 2.01 Å [CV₆ octahedron]", "C2": "6 Mn at 1.98 Å [CMn₆ octahedron, angles 86 to 94°]"}, "lowest_mixture_of_other_formulas": [{"formula": "MnGa", "space_group": "P4/mmm", "share_of_atoms": 0.5, "formation_energy_eV_per_atom": -0.236, "structure_is_from": "the Materials Project"}, {"formula": "V6C5", "space_group": "P3_112", "share_of_atoms": 0.458, "formation_energy_eV_per_atom": -0.662, "structure_is_from": "the Materials Project"}, {"formula": "C", "share_of_atoms": 0.042}], "energy_above_that_mixture_meV_per_atom": 37}, "notes_on_the_results": {"notes": ["Through its 3 C, V shares edges with 3 V, and corners with 9 V (V–C–V 93 to 180°). Through its 3 C, Mn shares edges with 3 Mn, and corners with 9 Mn (Mn–C–Mn 94 to 180°). That count leaves out Ga.", "The formation energy is relative to bcc V, antiferromagnetic δ-Mn (lower in r²SCAN than its usual form), α-Ga and graphite.", "The magnetic order is undecided, since the lowest states are too close to rank with confidence."]}, "run_times": {"relaxation_and_ground_state": ["The learned potential PET-OMat, first guess at the structure, which DFT may not use (8 atoms): 13 s on 4 vCPUs (AMD EPYC).", "r²SCAN single point, 13 runs: from 9 s (8 atoms, 128 k-points, spin-polarised) to 25 s (8 atoms, 972 k-points, spin-polarised) on 4 vCPUs (AMD EPYC), summing to 3.6 min.", "r²SCAN single point, 15 runs (spin-polarised): from 8 s (16 atoms, 225 k-points, light settings) to 43 s (32 atoms, 240 k-points) on 16 vCPUs, summing to 5.3 min.", "r²SCAN relaxation, 4 runs (spin-polarised, 6 steps): from 8 s (8 atoms, 441 k-points) to 50 s (32 atoms, 108 k-points) on 16 vCPUs (AMD EPYC), summing to 1.8 min.", "r²SCAN single point with band energies (8 atoms, 1,156 k-points, bands at 231 k-points, spin-polarised): 14 s on 16 vCPUs (AMD EPYC).", "Together these used 2.2 vCPU-hours."]}}